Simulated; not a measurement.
{"formula": "Ba6MgAg2", "space_group": "Immm", "property": "Bader charges", "method": {"name": "r²SCAN, with Bader's analysis of the density", "program": "our DFT code", "known_error": "In our tests on over 100 crystals, our DFT code's and VASP's mean charges of an element differed by 0.01 e in the median, and by about 0.3 e at most, in perchlorates, where our DFT code's match a calculation with all the electrons."}, "notes": ["Sites are numbered by element in the order of the structure's list, and are given only where an element's atoms differ by 0.05 e or more.", "A Bader charge is not an oxidation state: in a salt it's usually smaller, and in an alloy it also counts how the atoms share the space.", "Our own script averages the atoms' charges, and gives any maximum of the density on a bond between two like atoms of a non-metal or metalloid to those atoms.", "Electrons between the atoms, as in an electride, count as an atom's unless the density has a maximum there.", "The remaining notes are on the crystal's structure and ground state.", "r²SCAN can give a metal moments that are too large, or that the real one lacks, and can choose the wrong order."], "values": {"mean_charges_e": {"Ba": 0.78, "Mg": -1.58, "Ag": -1.42}, "charges_of_unlike_sites_e": {"Ba1": 0.66, "Ba2": 0.82, "Ba3": 0.86, "Mg1": -1.42, "Mg2": -1.74, "Ag1": -1.48, "Ag2": -1.36}, "mean_basin_volumes_Å3": {"Ba": 42.3, "Mg": 64.6, "Ag": 44.9}, "electrons_outside_the_atoms_per_formula_unit": 0.25}, "structure": {"cell": {"a": 11.262, "b": 11.892, "c": 12.39}, "sites": [["Ba", "8l", 0, 0.1853, 0.2431], ["Ba", "8m", 0.3147, 0, 0.3353], ["Ba", "8n", 0.2846, 0.1751, 0], ["Mg", "2a", 0, 0, 0], ["Mg", "2c", 0.5, 0.5, 0], ["Ag", "4g", 0, 0.3225, 0], ["Ag", "4j", 0.5, 0, 0.1167]], "relaxed_in": "r²SCAN", "starting_structure": "a calculated one from the Alexandria database"}, "ground_state": {"method": "r²SCAN", "program": "our DFT code", "energy_above_hull_meV_per_atom": 3, "magnetic_order": "ferromagnetic"}, "notes_on_the_results": {"notes": ["The density has maxima away from the nuclei, whose 0.25 electrons per formula unit belong to no atom."]}, "run_times": {"this_property": ["Our DFT code, r²SCAN single point with Bader charges (18 atoms, 108 k-points, spin-polarised): 13 min on 16 vCPUs (AMD EPYC)."]}}